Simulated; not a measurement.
{"material": "amorphous Si₀.₈Hf₀.₂O₂ on monolayer WSe₂", "family": "amorphous insulators on monolayer channels", "design": {"channel": "WSe2", "host": "Si", "guest": "Hf", "share": 0.2, "nitrogen": 0}, "what": "one periodic stack of amorphous Si₀.₈Hf₀.₂O₂ and monolayer WSe₂, with two interfaces", "formula": "Hf9W12H8O94Se24Si36", "method": "A stack is periodic, with one perfect trigonal prismatic sheet of 12 formula units between the two faces of a film of the insulator. The film was melted and quenched alone by the learned potential PET-MAD, with every mass set to 25 u, and four hydrogens on each face, which extra anions balance (two H₂O in an oxide). Restraints kept it within 21 Å, the anions apart, and each hydrogen on an anion near its face. That potential, with D3's dispersion, laid the sheet on the film and set the stack's height. Then r²SCAN+rVV10 relaxed its atoms for up to about eight steps at Γ, and r²SCAN at one other k-point lined up the sheet and the film's middle by the potentials at their atoms. The insulator's edges are medians over 6 cells of the glass alone, which PET-MAD quenched and r²SCAN relaxed. They are from PBE0 with 1/ε∞ of exact exchange, in one snapshot of PET-MAD's zero-point and 300 K vibrations. The sheet is cut from the 2H crystal, as r²SCAN+rVV10 relaxes that. Its edges are the free sheet's in HSE06, each moved as spin–orbit coupling moves r²SCAN's. The code is our DFT code, but for the crystal, the spin–orbit shifts and the glass's ε∞, which are VASP's.", "check_against_measurements": {"summary": "This method failed its check, against 20 barriers for holes by photoemission on MoS₂ and WS₂ of one or more layers. A change of insulator was 1.31 eV off (root mean square), where 0.5 was allowed and predicting no change gives 1.28. The values were 1.0 eV off, and the worst, one each of TiO₂ and ZnO, 2.5 eV. Three changes of channel on silica were 0.95 eV off, against 0.57. Six conduction edges by internal photoemission were from 0.4 eV too low to 1.4 eV too high. These figures are from before hydrogen was tethered to the anions in the melt. The channel's gap, which the barrier for electrons subtracts, is unchecked, as are the density, the permittivity and the bonds.", "properties": {}}, "caveats": ["The barriers rest on the dipoles of the film's faces, which the potential and the assumed amount of hydrogen set, and the standard errors leave that out. The potential feels no long-range field, and nothing keeps a film unpolarised. So a stack's barriers are for the film's middle, between faces whose own can differ by 2 eV. An insulator that is grown on a sheet may meet it quite differently, and its screening of the sheet's gap isn't included.", "A stack has a gap if r²SCAN gives it over 0.3 eV at its one k-point. The others are averaged in, and the mean is unsound if they are the majority.", "By our own rule, a cell is partly crystallised if its cations' strongest Bragg peak is over half a perfect crystal's. Glassy ones have 0.15 to 0.4 of it, and some lie between.", "The hybrid's gaps of these glasses can miss those of real films by about 2 eV either way. Silica's is 9.9 eV against a measured 8.9 (Afanas'ev and Stesmans, 2000).", "The quick quench leaves defects in some films, such as molecules of water, or silicon with under four anions."], "against_photoemission": "This very pair wasn't compared. In the check's SiO₂ on multilayer WSe₂, the insulator's conduction edge over the channel's valence edge is 0.41 eV below one group's measured value. This design may miss by another amount.", "this_stack": {"electron_barrier_ev": 2.75, "hole_barrier_ev": 4.443, "r2scan_gap_at_one_k_point_ev": 2.124}, "mean_of_all_stacks": {"electron_barrier_ev": 2.256, "hole_barrier_ev": 4.937, "percent_with_a_gap": 93.75}, "partly_crystallised": false, "strongest_bragg_peak_of_the_cations": 0.199, "closest_pair_across_without_hydrogen": {"atoms": "Se–O", "angstrom": 3.17}, "hydrogens_on_no_anion": 0, "oxygens_with_two_or_more_hydrogens": 2, "silicons_with_under_four_anions": 0, "quench_ps": 13.8, "structure_from_learned_potential": {"lattice_angstrom": [[11.424, 0.0, 0.0], [-5.712, 9.894, 0.0], [0.0, 0.0, 28.536]], "sites_fractional": [["W", 0.1705, 0.661, 0.0606], ["Se", 0.837, 0.3269, 0.0032], ["Se", 0.8361, 0.3269, 0.1191], ["W", 0.3368, 0.9937, 0.0602], ["Se", 0.003, 0.6591, 0.0023], ["Se", 0.0036, 0.6612, 0.1188], ["W", 0.1698, 0.1605, 0.0607], ["Se", 0.8361, 0.8268, 0.002], ["Se", 0.8377, 0.8283, 0.1171], ["W", 0.3365, 0.4937, 0.0609], ["Se", 0.0039, 0.1612, 0.0023], ["Se", 0.0031, 0.1601, 0.119], ["W", 0.5035, 0.8275, 0.0605], ["Se", 0.1698, 0.4934, 0.0026], ["Se", 0.1699, 0.4943, 0.1191], ["W", 0.5026, 0.3268, 0.0609], ["Se", 0.1706, 0.9946, 0.0019], ["Se", 0.1701, 0.9937, 0.1186], ["W", 0.6688, 0.6597, 0.0607], ["Se", 0.3365, 0.3273, 0.0025], ["Se", 0.3361, 0.3268, 0.1192], ["W", 0.8368, 0.9952, 0.0601], ["Se", 0.503, 0.6599, 0.0028], ["Se", 0.5032, 0.6608, 0.1191], ["W", 0.6697, 0.16, 0.0606], ["Se", 0.337, 0.827, 0.002], ["Se", 0.337, 0.8278, 0.1188], ["W", 0.8364, 0.4937, 0.061], ["Se", 0.504, 0.1613, 0.0021], ["Se", 0.5028, 0.1597, 0.1186], ["W", 0.0046, 0.8274, 0.0599], ["Se", 0.6693, 0.4934, 0.0031], ["Se", 0.6695, 0.4936, 0.1192], ["W", 0.0034, 0.3267, 0.061], ["Se", 0.6698, 0.9942, 0.0019], ["Se", 0.6703, 0.994, 0.1188], ["O", 0.6822, 0.4373, 0.5973], ["O", 0.9114, 0.3153, 0.2722], ["O", 0.85, 0.4738, 0.4393], ["O", 0.7872, 0.4384, 0.9111], ["O", 0.1807, 0.1979, 0.3826], ["O", 0.311, 0.1827, 0.7169], ["O", 0.6656, 0.7535, 0.2765], ["O", 0.6506, 0.5862, 0.6849], ["O", 0.2461, 0.8255, 0.7645], ["O", 0.2411, 0.6648, 0.7067], ["O", 0.1243, 0.6176, 0.2585], ["Si", 0.0647, 0.3003, 0.7644], ["O", 0.4625, 0.2611, 0.3141], ["O", 0.5891, 0.4358, 0.7618], ["Hf", 0.6748, 0.2914, 0.4476], ["O", 0.1786, 0.4359, 0.7391], ["Si", 0.6413, 0.8546, 0.6101], ["O", 0.1184, 0.8904, 0.5634], ["Si", 0.2149, 0.6636, 0.7645], ["Si", 0.7218, 0.6485, 0.395], ["O", 0.4227, 0.9956, 0.6745], ["Si", 0.4555, 0.5954, 0.5518], ["Si", 0.7452, 0.3947, 0.8563], ["Si", 0.5692, 0.6689, 0.6905], ["O", 0.5703, 0.7121, 0.5826], ["O", 0.9426, 0.4943, 0.3518], ["Si", 0.2494, 0.1731, 0.7691], ["O", 0.797, 0.2191, 0.4451], ["O", 0.357, 0.6477, 0.533], ["O", 0.3624, 0.2749, 0.8044], ["O", 0.0249, 0.942, 0.409], ["O", 0.7381, 0.05, 0.2792], ["Si", 0.897, 0.2379, 0.8524], ["Si", 0.2047, 0.5941, 0.5138], ["Si", 0.9321, 0.6086, 0.7823], ["Si", 0.1651, 0.0416, 0.5798], ["Si", 0.8821, 0.9342, 0.3981], ["O", 0.5131, 0.0994, 0.4495], ["Si", 0.1991, 0.3176, 0.4199], ["O", 0.4214, 0.6012, 0.3141], ["O", 0.4997, 0.528, 0.8308], ["Si", 0.7923, 0.1957, 0.3029], ["O", 0.1097, 0.8765, 0.7096], ["Hf", 0.5088, 0.7049, 0.8103], ["Hf", 0.3723, 0.317, 0.521], ["O", 0.0911, 0.4548, 0.6218], ["O", 0.2921, 0.1415, 0.5469], ["O", 0.9459, 0.6494, 0.5931], ["O", 0.3142, 0.6542, 0.8007], ["Si", 0.1026, 0.7469, 0.5773], ["O", 0.5503, 0.9271, 0.612], ["O", 0.3663, 0.4393, 0.5687], ["O", 0.5017, 0.7142, 0.8918], ["O", 0.0535, 0.5751, 0.7752], ["O", 0.0086, 0.1, 0.2616], ["Si", 0.5996, 0.3183, 0.636], ["O", 0.666, 0.8189, 0.6641], ["O", 0.9325, 0.2365, 0.7316], ["Si", 0.1329, 0.8778, 0.7658], ["Hf", 0.8263, 0.9427, 0.278], ["O", 0.175, 0.3945, 0.3188], ["O", 0.3491, 0.8457, 0.4141], ["Si", 0.0037, 0.3818, 0.5753], ["Si", 0.8954, 0.2017, 0.4106], ["O", 0.0218, 0.3223, 0.8165], ["O", 0.4703, 0.0557, 0.358], ["Hf", 0.1613, 0.1947, 0.3007], ["Hf", 0.2273, 0.4785, 0.6719], ["Si", 0.5555, 0.2114, 0.3404], ["Si", 0.2985, 0.5203, 0.3492], ["O", 0.1963, 0.0227, 0.7896], ["O", 0.6781, 0.0718, 0.6856], ["O", 0.1438, 0.6867, 0.5324], ["O", 0.5624, 0.3554, 0.4964], ["O", 0.1984, 0.7657, 0.6205], ["Hf", 0.8278, 0.0533, 0.7085], ["O", 0.8802, 0.0574, 0.4235], ["Si", 0.1651, 0.0421, 0.3829], ["O", 0.3052, 0.2789, 0.2549], ["O", 0.5381, 0.5663, 0.5092], ["Si", 0.9268, 0.0823, 0.5978], ["O", 0.8286, 0.9634, 0.7665], ["Si", 0.93, 0.5731, 0.3971], ["O", 0.9326, 0.2198, 0.5797], ["O", 0.0447, 0.0729, 0.5697], ["Hf", 0.2475, 0.8385, 0.6834], ["Si", 0.2244, 0.6929, 0.4125], ["Si", 0.564, 0.0454, 0.6482], ["O", 0.7838, 0.5732, 0.5226], ["O", 0.4243, 0.5952, 0.664], ["O", 0.595, 0.9093, 0.8032], ["O", 0.0015, 0.7687, 0.7939], ["O", 0.673, 0.3697, 0.6859], ["O", 0.9407, 0.0728, 0.6533], ["O", 0.8746, 0.9466, 0.3422], ["O", 0.5468, 0.4922, 0.2677], ["O", 0.3205, 0.455, 0.3958], ["O", 0.9578, 0.2797, 0.9056], ["O", 0.1058, 0.4389, 0.5297], ["O", 0.8784, 0.8311, 0.2251], ["O", 0.2224, 0.6057, 0.457], ["Si", 0.6883, 0.4941, 0.7179], ["Si", 0.299, 0.2167, 0.6628], ["O", 0.2142, 0.0734, 0.6339], ["O", 0.2307, 0.3095, 0.6595], ["O", 0.8579, 0.2042, 0.355], ["O", 0.8589, 0.6563, 0.3781], ["O", 0.7811, 0.953, 0.5835], ["Si", 0.5114, 0.4037, 0.8119], ["Si", 0.8243, 0.5161, 0.5698], ["O", 0.1677, 0.0342, 0.3266], ["O", 0.4478, 0.2933, 0.6381], ["Hf", 0.0488, 0.4759, 0.3036], ["O", 0.084, 0.6916, 0.4095], ["O", 0.8339, 0.0779, 0.8479], ["O", 0.6181, 0.5967, 0.3523], ["O", 0.1216, 0.1957, 0.7673], ["O", 0.6012, 0.1834, 0.6197], ["O", 0.6674, 0.225, 0.3028], ["O", 0.7786, 0.2763, 0.8451], ["Si", 0.4061, 0.0078, 0.4106], ["O", 0.6578, 0.5462, 0.438], ["O", 0.6266, 0.3094, 0.3842], ["O", 0.5264, 0.2805, 0.2227], ["O", 0.8438, 0.5755, 0.735], ["O", 0.2524, 0.3002, 0.4694], ["Si", 0.6479, 0.5239, 0.4932], ["O", 0.5518, 0.6889, 0.7444], ["O", 0.8396, 0.5274, 0.8257], ["O", 0.7545, 0.7945, 0.415], ["O", 0.7115, 0.8039, 0.8426], ["O", 0.0561, 0.315, 0.4181], ["O", 0.2802, 0.0372, 0.4127], ["O", 0.5899, 0.3527, 0.8475], ["Si", 0.7473, 0.9423, 0.8158], ["O", 0.2326, 0.6142, 0.3635], ["Si", 0.4628, 0.3289, 0.2638], ["Si", 0.5672, 0.6144, 0.3017], ["O", 0.8809, 0.4127, 0.5616], ["H", 0.1738, 0.7097, 0.2482], ["H", 0.9077, 0.8592, 0.1928], ["H", 0.5918, 0.2561, 0.233], ["H", 0.7978, 0.7426, 0.2229], ["H", 0.6028, 0.7593, 0.8858], ["H", 0.0037, 0.3752, 0.9114], ["H", 0.4754, 0.6219, 0.8997], ["H", 0.799, 0.5261, 0.9178]]}, "structure_after_r2scan": {"lattice_angstrom": [[11.424, 0.0, 0.0], [-5.712, 9.894, 0.0], [0.0, 0.0, 28.536]], "sites_fractional": [["W", 0.0989, 0.6107, 0.0698], ["Se", 0.7654, 0.2767, 0.0111], ["Se", 0.7649, 0.2774, 0.1282], ["W", 0.2663, 0.9439, 0.0694], ["Se", 0.9325, 0.6107, 0.0111], ["Se", 0.9316, 0.6105, 0.1281], ["W", 0.0982, 0.1115, 0.0695], ["Se", 0.7654, 0.7776, 0.0106], ["Se", 0.7633, 0.7758, 0.1271], ["W", 0.265, 0.4437, 0.0695], ["Se", 0.932, 0.1113, 0.0107], ["Se", 0.9315, 0.1102, 0.1284], ["W", 0.4322, 0.7772, 0.0694], ["Se", 0.098, 0.4437, 0.0112], ["Se", 0.0988, 0.4438, 0.1283], ["W", 0.4317, 0.2769, 0.0693], ["Se", 0.0989, 0.9444, 0.0111], ["Se", 0.0992, 0.9446, 0.1273], ["W", 0.5977, 0.6099, 0.0688], ["Se", 0.2648, 0.2772, 0.0108], ["Se", 0.2657, 0.2775, 0.128], ["W", 0.7657, 0.9447, 0.0693], ["Se", 0.4309, 0.6102, 0.0107], ["Se", 0.4321, 0.6102, 0.1278], ["W", 0.5985, 0.1105, 0.0696], ["Se", 0.2654, 0.7769, 0.0109], ["Se", 0.266, 0.7774, 0.1281], ["W", 0.7652, 0.4438, 0.0694], ["Se", 0.4323, 0.1103, 0.0107], ["Se", 0.432, 0.1107, 0.1279], ["W", 0.9316, 0.7769, 0.0693], ["Se", 0.5986, 0.4433, 0.0105], ["Se", 0.5982, 0.4447, 0.1274], ["W", 0.9316, 0.2768, 0.0698], ["Se", 0.5988, 0.9442, 0.0108], ["Se", 0.5988, 0.9439, 0.128], ["O", 0.6962, 0.4479, 0.5944], ["O", 0.937, 0.3325, 0.2697], ["O", 0.8691, 0.4885, 0.4393], ["O", 0.7942, 0.4306, 0.9098], ["O", 0.2111, 0.2169, 0.3803], ["O", 0.3252, 0.196, 0.7137], ["O", 0.6896, 0.7713, 0.2706], ["O", 0.6633, 0.5985, 0.6823], ["O", 0.2545, 0.8339, 0.7616], ["O", 0.2544, 0.6747, 0.7043], ["O", 0.1441, 0.6329, 0.2578], ["Si", 0.0748, 0.3089, 0.7625], ["O", 0.4908, 0.2768, 0.3151], ["O", 0.5962, 0.4466, 0.7589], ["Hf", 0.7005, 0.3006, 0.4483], ["O", 0.1878, 0.4448, 0.7365], ["Si", 0.652, 0.8665, 0.6081], ["O", 0.1332, 0.9009, 0.5604], ["Si", 0.2252, 0.6724, 0.7621], ["Si", 0.7448, 0.6667, 0.394], ["O", 0.4357, 0.0062, 0.673], ["Si", 0.4695, 0.6058, 0.5503], ["Si", 0.7565, 0.403, 0.8538], ["Si", 0.579, 0.6785, 0.6877], ["O", 0.5856, 0.7247, 0.5799], ["O", 0.9641, 0.5018, 0.3518], ["Si", 0.2616, 0.1837, 0.7659], ["O", 0.8274, 0.2352, 0.4419], ["O", 0.3724, 0.6584, 0.5304], ["O", 0.3731, 0.2836, 0.8021], ["O", 0.057, 0.9586, 0.4052], ["O", 0.7662, 0.0656, 0.2769], ["Si", 0.905, 0.2452, 0.8495], ["Si", 0.2201, 0.6051, 0.5113], ["Si", 0.9423, 0.6176, 0.7806], ["Si", 0.1767, 0.0517, 0.5766], ["Si", 0.9129, 0.9497, 0.3961], ["O", 0.5404, 0.1087, 0.4488], ["Si", 0.2297, 0.3382, 0.417], ["O", 0.4448, 0.6189, 0.3094], ["O", 0.5068, 0.5371, 0.8286], ["Si", 0.8204, 0.2111, 0.3005], ["O", 0.1221, 0.8877, 0.706], ["Hf", 0.5201, 0.7151, 0.8077], ["Hf", 0.3939, 0.3316, 0.52], ["O", 0.1045, 0.4682, 0.6188], ["O", 0.3026, 0.1531, 0.5434], ["O", 0.9616, 0.6591, 0.5907], ["O", 0.3243, 0.6648, 0.7986], ["Si", 0.1184, 0.7581, 0.5749], ["O", 0.5579, 0.9358, 0.609], ["O", 0.3776, 0.4498, 0.5669], ["O", 0.5025, 0.7279, 0.8894], ["O", 0.0634, 0.5842, 0.7721], ["O", 0.0368, 0.1179, 0.2615], ["Si", 0.6102, 0.3291, 0.633], ["O", 0.6757, 0.8303, 0.662], ["O", 0.9417, 0.2444, 0.7299], ["Si", 0.1421, 0.8873, 0.7624], ["Hf", 0.8529, 0.9566, 0.2756], ["O", 0.2008, 0.4115, 0.316], ["O", 0.3688, 0.8583, 0.4124], ["Si", 0.0182, 0.3932, 0.5725], ["Si", 0.927, 0.2192, 0.4075], ["O", 0.0345, 0.3296, 0.815], ["O", 0.5, 0.0685, 0.357], ["Hf", 0.1921, 0.2151, 0.2987], ["Hf", 0.2388, 0.4897, 0.6696], ["Si", 0.5838, 0.2253, 0.3405], ["Si", 0.3245, 0.5388, 0.3456], ["O", 0.2076, 0.0326, 0.7858], ["O", 0.6945, 0.0853, 0.6804], ["O", 0.1597, 0.6983, 0.5297], ["O", 0.5816, 0.3664, 0.4939], ["O", 0.2142, 0.7778, 0.6181], ["Hf", 0.8402, 0.0627, 0.7053], ["O", 0.9164, 0.0771, 0.4202], ["Si", 0.1971, 0.0618, 0.38], ["O", 0.3381, 0.2967, 0.2537], ["O", 0.5528, 0.572, 0.5089], ["Si", 0.9396, 0.0932, 0.5955], ["O", 0.8411, 0.9691, 0.7621], ["Si", 0.9488, 0.5832, 0.3959], ["O", 0.9482, 0.2315, 0.5767], ["O", 0.0536, 0.0786, 0.5665], ["Hf", 0.2607, 0.8485, 0.6814], ["Si", 0.2436, 0.7059, 0.4102], ["Si", 0.5751, 0.0561, 0.6451], ["O", 0.8006, 0.5855, 0.5201], ["O", 0.4357, 0.605, 0.6597], ["O", 0.607, 0.9197, 0.7978], ["O", 0.0112, 0.7786, 0.7906], ["O", 0.6811, 0.3792, 0.6833], ["O", 0.9562, 0.0849, 0.6508], ["O", 0.8931, 0.9511, 0.3402], ["O", 0.5786, 0.5083, 0.2693], ["O", 0.3501, 0.4748, 0.3919], ["O", 0.9537, 0.2843, 0.9039], ["O", 0.12, 0.45, 0.5267], ["O", 0.9279, 0.8551, 0.2275], ["O", 0.2401, 0.6173, 0.4545], ["Si", 0.6975, 0.5039, 0.7157], ["Si", 0.3103, 0.2285, 0.6596], ["O", 0.2263, 0.0853, 0.6306], ["O", 0.2412, 0.3208, 0.6565], ["O", 0.8891, 0.2191, 0.352], ["O", 0.8745, 0.6618, 0.3754], ["O", 0.7916, 0.9667, 0.5817], ["Si", 0.5211, 0.4145, 0.8096], ["Si", 0.8392, 0.5268, 0.5672], ["O", 0.1992, 0.0542, 0.3238], ["O", 0.4586, 0.3059, 0.6338], ["Hf", 0.0722, 0.4913, 0.3023], ["O", 0.103, 0.7042, 0.407], ["O", 0.8448, 0.0859, 0.843], ["O", 0.6442, 0.634, 0.3511], ["O", 0.1334, 0.2054, 0.7637], ["O", 0.609, 0.1931, 0.6162], ["O", 0.696, 0.2408, 0.3027], ["O", 0.7889, 0.286, 0.8391], ["Si", 0.433, 0.0214, 0.4093], ["O", 0.6714, 0.5606, 0.4356], ["O", 0.6528, 0.3204, 0.3851], ["O", 0.5595, 0.2947, 0.2245], ["O", 0.852, 0.5819, 0.7337], ["O", 0.2819, 0.3217, 0.4668], ["Si", 0.6648, 0.5347, 0.4906], ["O", 0.5555, 0.6941, 0.7413], ["O", 0.8549, 0.5404, 0.8256], ["O", 0.7905, 0.8128, 0.4171], ["O", 0.7196, 0.8105, 0.8376], ["O", 0.0867, 0.3355, 0.4147], ["O", 0.3129, 0.0595, 0.4103], ["O", 0.603, 0.367, 0.8448], ["Si", 0.7585, 0.9502, 0.8112], ["O", 0.2554, 0.6294, 0.3611], ["Si", 0.4948, 0.3453, 0.2644], ["Si", 0.5939, 0.6363, 0.2986], ["O", 0.8942, 0.4223, 0.5582], ["H", 0.185, 0.7164, 0.241], ["H", 0.0072, 0.9023, 0.2074], ["H", 0.6272, 0.2736, 0.2349], ["H", 0.8604, 0.7761, 0.2105], ["H", 0.6013, 0.7654, 0.8884], ["H", 0.9344, 0.3511, 0.9165], ["H", 0.4653, 0.6357, 0.9], ["H", 0.7886, 0.5053, 0.9227]]}, "definitions": "The barrier for holes is the channel's valence edge less the insulator's, and that for electrons is the insulator's conduction edge less the channel's. By our own rule, the glass's valence edge passes over one filled level for every 20 anions, which in oxides usually puts it 0.2 to 0.7 eV under the highest, and with nitrogen can put it further. Its conduction edge passes over up to as many empty levels that are spread over fewer than ten atoms.", "run_times": ["r²SCAN and HSE06 on the channel in our DFT code, 2 runs (3 to 12 atoms): 24 to 45 s each on 16 vCPUs (AMD EPYC, Intel Xeon).", "melt, quench and vibrations of the glass with PET-MAD, 6 runs (105 atoms): 878 to 936 s each on 4 vCPUs (Intel Xeon).", "r²SCAN relaxation of the glass in our DFT code, 6 runs (105 atoms): 92 to 231 s each on 16 vCPUs (AMD EPYC, Intel Xeon).", "levels of the glass in our DFT code, once with HSE06 and twice with dielectric-dependent PBE0, 6 runs (105 atoms): 227 to 608 s each on 16 vCPUs (AMD EPYC, Intel Xeon).", "melt and quench of the film with PET-MAD, 16 runs (147 atoms): 2,229 to 2,864 s each on 4 vCPUs (AMD EPYC).", "relaxation of the sheet on the film with PET-MAD and D3, 16 runs (183 atoms): 374 to 1,262 s each on 4 vCPUs (AMD EPYC).", "r²SCAN+rVV10 relaxation of the stack in our DFT code, 16 runs (183 atoms): 107 to 355 s each on 16 vCPUs (AMD EPYC, Intel Xeon)."]}